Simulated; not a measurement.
{"formula": "BiMn2Cl8", "space_group": "P-1", "property": "effective masses", "method": {"name": "r²SCAN+U+rVV10 without spin–orbit coupling or phonons, as the bare bands' conductivity masses, averaged over each edge's carriers at 300 K", "program": "The DFT code and BoltzTraP2 26.3.1", "known_error": "Our tests don't cover masses that fail their checks, or that are from a gap under 0.1 eV."}, "notes": ["Values are capped at 50 mₑ. A heavier mass is only rough, and the interpolation's noise can make it far too light.", "These masses can depend strongly on the U, and with the same U two codes differed by a quarter in one of our tests. Real carriers in such a crystal may hop as small polarons, which are left out.", "The remaining notes are on the crystal's structure and ground state.", "In our tests on five chlorides and bromides, the gap in r²SCAN with a U was up to 1.5 eV too narrow.", "r²SCAN+U+rVV10 can choose the wrong magnetic order, or give one to a crystal that really has none."], "caution": "Some of these results are doubtful; see the notes after them.", "values": {"electron_mass_mₑ": null, "hole_mass_mₑ": null}, "structure": {"cell": {"a": 3.784, "b": 8.884, "c": 8.976, "alpha": 91.03, "beta": 99.43, "gamma": 94}, "sites": [["Bi", "1a", 0, 0, 0], ["Mn", "2i", 0.2368, 0.3333, 0.4028], ["Cl", "2i", 0.102, 0.2803, 0.1379], ["Cl", "2i", 0.2318, 0.8232, 0.5295], ["Cl", "2i", 0.3327, 0.4639, 0.6508], ["Cl", "2i", 0.446, 0.1081, 0.8143]], "relaxed_in": "r²SCAN+U+rVV10 (U = 1.7 eV on Mn)", "starting_structure": "a calculated one from the Alexandria database"}, "ground_state": {"method": "r²SCAN+U+rVV10", "program": "dft", "energy_above_hull_meV_per_atom": 58, "magnetic_order": "antiferromagnetic"}, "notes_on_the_results": {"notes": ["Carrier masses, by BoltzTraP2 on the DFT code's bands in r²SCAN+U+rVV10 without spin–orbit coupling, whose gap is 0.08 eV. They are averaged over the carriers in all of a band edge's valleys at 300 K, with one relaxation time. The figures in these notes are only a guide, and aren't given as values.", "Electrons: 0.42 mₑ at 24° from [110], 2.47 at 4° from [10−1] and 47.9 at 33° from [1−10], with a harmonic mean of 1.07. Within the layers the mass runs from 0.47 mₑ at 19° from [111] to 4.58 at 26° from a, with a harmonic mean of 0.84. Their density-of-states mass, with all bands and valleys, is 2.42 mₑ. At the edge's own wavevector, the next band of its spin lies 3.37 eV higher. Among the states within 0.1 eV of the edge, that vertical distance falls to about 3.11 eV.", "Holes: 1.37 mₑ at 17° from [110], 14.9 at 16° from [10−1] and 110 at 31° from [1−11], with a harmonic mean of 3.71. Within the layers the mass runs from 1.86 mₑ at 35° from [111] to 20.0 at 22° from [1−1−1], with a harmonic mean of 3.41. Their density-of-states mass, with all bands and valleys, is 8.22 mₑ. At the edge's own wavevector, the next band of its spin lies 0.61 eV lower. Among the states within 0.1 eV of the edge, that vertical distance falls to about 0.52 eV.", "The magnetic cell is twice as large as the crystal's primitive cell. That folds the bands, so the next band can be the same one, brought from another wavevector.", "With a gap under 0.1 eV the masses are unsure, since a slight error in the levels could close it, or change a light mass greatly."]}, "run_times": {"this_property": ["r²SCAN+U+rVV10 single point with band energies, 7 runs (22 atoms, 168 k-points, spin-polarised): from 64 s (bands at 1 k-point) to 5.0 min (bands at 320 k-points) on 16 vCPUs, summing to 18 min.", "BoltzTraP2, band interpolation and Boltzmann transport (22 atoms, 4 bands, 765 irreducible k-points): 21 s on 4 vCPUs (Intel Xeon).", "Together these used 4.9 vCPU-hours."]}}